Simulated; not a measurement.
{"formula": "Ca3AuSn3", "space_group": "C2/m", "property": "orbital make-up of the electronic states", "method": {"name": "r²SCAN, with Löwdin's projections of the states", "program": "our DFT code", "known_error": "In our tests on 61 crystals, our DFT code and VASP agreed within 0.05 eV on a centre and 1 point on a share nine times in ten, but another choice of orbitals often changes a share by 10 to 60% of itself, and typically moves a centre by 0.1 eV, or by 0.3 for an early metal's d and 0.7 for a metal's p."}, "notes": ["Our DFT code projects the states on free atoms' orbitals, made orthogonal by Löwdin's method, and our own script averages over energy, so counts and shares are approximate.", "A shell's centre is the mean energy of the middle 80% of its filled states, over all its element's atoms, and its marks are the means around their 10% and 90% points. Its count includes its share of the bonds, so a formally empty shell has one too.", "Energies are from the Fermi level, and states are counted down to −12 eV, or −17 for Sn 5s and Sn 5p. A shell may have gaps between its marks, so its centre is a mean and needn't be a level. Weight in a distant band can pull a mark far out, and the centre too.", "Densities of states are of both spins, and are converged to about 5%, except beside narrow peaks and in dips. Those at the Fermi level are averaged over about 0.1 eV, so beside a steep edge they take in its tail.", "The rest of the states lies in shells that aren't named, such as most elements' outer s, or in no orbital, as between the atoms. Most metals' empty p shells aren't projected on, so their neighbours' counts and shares take in part of that weight.", "The empty d shell of Ca is projected on for the shares, and not for the counts.", "The d shell of Ca is wide enough to take in part of the neighbours' states, so its weight at the Fermi level can be too high.", "These states are calculated without spin–orbit coupling, which would split Au 5d and Sn 5p."], "values": {"filled_shells": {"Au 5d": {"electrons_per_atom": 9.7, "centre_eV": -4.92, "lower_mark_eV": -5.7, "upper_mark_eV": -4.0}, "Sn 5s": {"electrons_per_atom": 1.6, "centre_eV": -7.43, "lower_mark_eV": -9.3, "upper_mark_eV": -3.3}, "Sn 5p": {"electrons_per_atom": 3.6, "centre_eV": -2.27, "lower_mark_eV": -5.6, "upper_mark_eV": -0.7}}, "states_at_the_fermi_level_per_eV_per_atom": 0.24, "mean_states_per_eV_per_atom_in_ranges_from_the_fermi_level": {"−1.5 to 0 eV": 0.48, "−0.3 to 0 eV": 0.29, "0 to 0.3 eV": 0.2, "0 to 1.5 eV": 0.43}, "shares_at_the_fermi_level_percent": {"Sn 5p": 51, "Ca 3d": 34, "Au 5d": 5, "Sn 5s": 3, "the rest": 8}, "states_at_the_fermi_level_per_eV_per_atom_of_its_element": {"Ca 3d": 0.19, "Au 5d": 0.077, "Sn 5s": 0.015, "Sn 5p": 0.29}}, "structure": {"cell": {"a": 11.27, "b": 4.723, "c": 15.394, "beta": 109.48}, "sites": [["Ca", "4i", 0.0381, 0, 0.3838], ["Ca", "4i", 0.0965, 0, 0.9201], ["Ca", "4i", 0.2397, 0, 0.2341], ["Au", "4i", 0.2508, 0, 0.614], ["Sn", "4i", 0.3632, 0, 0.4611], ["Sn", "4i", 0.3829, 0, 0.9236], ["Sn", "4i", 0.4714, 0, 0.7664]], "relaxed_in": "r²SCAN", "starting_structure": "a calculated one from the Alexandria database"}, "ground_state": {"method": "r²SCAN", "program": "our DFT code", "energy_above_hull_meV_per_atom": 0, "magnetic_order": "none"}, "notes_on_the_results": {"notes": ["Within 1.5 eV of the Fermi level the density of states, per eV and atom and averaged over about 0.1 eV, is highest (0.77) at −1.45 eV. It stays above half of that from −2.73 to −0.73 eV, which reaches beyond those 1.5 eV. Within 1.5 eV of the Fermi level it is lowest (0.18) at +0.30 eV."]}, "run_times": {"this_property": ["Our DFT code, r²SCAN single point with density of states, 2 runs (14 atoms, 8×8×8 k-mesh, 15×15×15 k-mesh for the density of states): 3.8 to 4.2 min each on 16 vCPUs (AMD EPYC).", "Of these, the runs added for the analysis of the shells (methods run: r²SCAN) used 61 vCPU-minutes.", "Of these, the runs added for the analysis of the Fermi level (methods run: r²SCAN) used 67 vCPU-minutes.", "A calculation may also rest on runs that weren't added for it."]}}